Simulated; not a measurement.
{"formula": "CaSnO3", "space_group": "Imma", "property": "effective masses", "method": {"name": "r²SCAN without spin–orbit coupling or phonons, as the bare bands' conductivity masses, averaged over each edge's carriers at 300 K", "program": "The DFT code and BoltzTraP2 26.3.1", "known_error": "In our tests against HSE06 with spin–orbit coupling, r²SCAN's mean masses were 8% off for the electrons of 12 semiconductors and 13% off for the holes of nine, which were mostly too light."}, "notes": ["A carrier's mass is the harmonic mean over directions.", "The distance to the next band is the least at one k-point, among the states within 0.1 eV of the edge.", "Coordinates of k are in the reciprocal axes of the conventional cell.", "The remaining notes are on the crystal's structure and ground state.", "The gap in r²SCAN is typically 20 to 30% too narrow, by our tests."], "values": {"electron_mass_mₑ": 0.39, "electron_masses_by_direction_mₑ": {"along a": 0.34, "along b": 0.38, "along c": 0.46}, "electron_density_of_states_mass_mₑ": 0.39, "effective_density_of_conduction_states_at_300_K_per_cm3": 6e+18, "conduction_bottom_at": "Γ", "distance_to_the_next_conduction_band_eV": 3.21, "hole_mass_mₑ": 2.1, "hole_masses_by_direction_mₑ": {"along c": 1.1, "along a": 2.6, "along b": 8.8}, "hole_density_of_states_mass_mₑ": 2.9, "effective_density_of_valence_states_at_300_K_per_cm3": 1.2e+20, "valence_top_at": "zone-boundary point k = (0, 1, 0)", "distance_to_the_next_valence_band_eV": 0.12}, "structure": {"cell": {"a": 5.64, "b": 7.916, "c": 5.608}, "sites": [["Ca", "4e", 0, 0.25, 0.4782], ["Sn", "4a", 0, 0, 0], ["O", "4e", 0, 0.25, 0.8907], ["O", "8g", 0.25, 0.0618, 0.25]], "relaxed_in": "r²SCAN", "starting_structure": "a calculated one from the Open Quantum Materials Database"}, "ground_state": {"method": "r²SCAN", "program": "dft", "energy_above_hull_meV_per_atom": 30, "magnetic_order": "none"}, "notes_on_the_results": {"notes": ["The remaining notes are on the crystal's structure and ground state.", "The crystal lies 30 meV per atom above another structure of this formula, a measured one (COD 9015404) in space group Pnma."]}, "run_times": {"this_property": ["r²SCAN single point with band energies, 2 runs (10 atoms, 4×4×4 k-mesh): 12 s (bands at 77 k-points) and 12 s (bands at 73 k-points) on 4 vCPUs (AMD EPYC).", "r²SCAN single point with band energies, 4 runs (10 atoms, 4×4×4 k-mesh): from 7 s (bands at 320 k-points) to 11 s (bands at 294 k-points) on 16 vCPUs (AMD EPYC), summing to 36 s.", "BoltzTraP2, band interpolation and Boltzmann transport (10 atoms, 6 bands, 654 irreducible k-points): 41 s on 4 vCPUs (AMD EPYC).", "Together these used 14 vCPU-minutes."]}}